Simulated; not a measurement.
{"formula": "Sc6Bi2As", "space_group": "P-62m", "property": "Bader charges", "method": {"name": "r²SCAN, with Bader's analysis of the density", "program": "our DFT code", "known_error": "In our tests on over 100 crystals, our DFT code's and VASP's mean charges of an element differed by 0.01 e in the median, and by about 0.3 e at most, in perchlorates, where our DFT code's match a calculation with all the electrons."}, "notes": ["Sites are numbered by element in the order of the structure's list, and are given only where an element's atoms differ by 0.05 e or more.", "A Bader charge is not an oxidation state: in a salt it's usually smaller, and in an alloy it also counts how the atoms share the space.", "Our own script averages the atoms' charges, and gives any maximum of the density on a bond between two like atoms of a non-metal or metalloid to those atoms.", "Electrons between the atoms, as in an electride, count as an atom's unless the density has a maximum there.", "The values leave out spin–orbit coupling."], "caution": "The crystal's structure or ground state is in some doubt; see the notes after the results.", "values": {"mean_charges_e": {"Sc": 1.15, "Bi": -2.13, "As": -2.63}, "charges_of_unlike_sites_e": {"Sc1": 1.06, "Sc2": 1.23}, "mean_basin_volumes_Å3": {"Sc": 15.2, "Bi": 40.8, "As": 33.5}}, "structure": {"cell": {"a": 7.714, "c": 4}, "sites": [["Sc", "3f", 0.2425, 0, 0], ["Sc", "3g", 0.6107, 0, 0.5], ["Bi", "2c", "1/3", "2/3", 0], ["As", "1b", 0, 0, 0.5]], "relaxed_in": "r²SCAN", "starting_structure": "a calculated one from the Alexandria database"}, "ground_state": {"method": "r²SCAN", "program": "our DFT code", "energy_above_hull_meV_per_atom": 20, "magnetic_order": "antiferromagnetic"}, "notes_on_the_results": {"notes": ["The remaining notes are on the crystal's structure and ground state.", "DFT often gives a metal weak moments that the real one lacks, so this one's may not be real."]}, "run_times": {"this_property": ["Our DFT code, r²SCAN single point with Bader charges (18 atoms, 7×7×7 k-mesh, spin-polarised): 2.1 min on 16 vCPUs (AMD EPYC)."]}}